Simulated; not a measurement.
{"formula": "Fe2AsSe3", "space_group": "Pm", "property": "altermagnetism and spin splitting", "method": {"name": "r²SCAN", "program": "dft", "known_error": "Its classing of a given order agreed with a second analysis for all 137 antiferromagnets in our tests, so it is as sure as the calculated order and structure."}, "notes": ["The remaining notes are on the crystal's structure and ground state.", "Without a U, r²SCAN can turn an insulating sulfide or selenide with moments into a metal, as r²SCAN did GaV₄S₈ in our tests, though most such metals had no gap in HSE06 either.", "r²SCAN can give a metal moments that are too large, or that the real one lacks, and can choose the wrong order."], "values": {"is_altermagnet": false, "largest_spin_moment_within_a_sphere_μB": 1.13}, "structure": {"cell": {"a": 4.858, "b": 3.498, "c": 5.814, "beta": 90.81}, "sites": [["Fe", "1a", 0, 0, 0], ["Fe", "1b", 0.5007, 0.5, 0.4993], ["As", "1a", 0.7958, 0, 0.3611], ["Se", "1a", 0.1937, 0, 0.6286], ["Se", "1b", 0.2874, 0.5, 0.1302], ["Se", "1b", 0.7105, 0.5, 0.8691]], "relaxed_in": "r²SCAN", "starting_structure": "a calculated one from the Open Quantum Materials Database"}, "ground_state": {"method": "r²SCAN", "program": "dft", "energy_above_hull_meV_per_atom": 85, "magnetic_order": "antiferromagnetic"}, "notes_on_the_results": {"notes": ["In the calculated order, spins are parallel out to 4.86 Å, and opposed in all of the Fe2–Fe2 pairs at 5.81 Å and in none at 5.99 Å. An element's sites are numbered as they come in the structure. The real crystal's pattern can be another.", "It isn't an altermagnet, since a translation takes one spin's atoms to the other's, which makes the two spins' bands the same at every k-point. None of the orders that were searched is one."]}}